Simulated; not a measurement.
{"series": "XPS lines: Impurities in place of O at interface 1, in a stack of amorphous HfO₂ between TaN(001) electrodes with 4.8 more O per nm², by the element", "what_changes": "the element. The atom with the hole differs too, as each member says", "about": "These values are gathered from the members' own records, and the series may have further members that aren't given here. A pair of members is compared in the methods that have both. The methods disagree on it if two put it in opposite orders, each by more than any stated margin, and it's otherwise too close to tell if one is within that margin. Signs are counted likewise. A percentage is null where the mean size is within the margin. Agreement between methods doesn't show that they're right.", "quantities": [{"quantity": "the change that the defect makes in an atom's Hf 4f binding energy, in eV", "methods_and_checks": ["XPS binding energies by ΔSCF in VASP 6.6.1, with plane waves to 420 eV and PAW potentials, in the meta-GGA r²SCAN, the meta-GGA LAK and the GGA PBEsol, each self-consistent. A binding energy is the total energy with one core electron taken from one atom, less the ground state's, with the atoms held. The valence electrons relax about the hole. The hole is spherical and has no spin, and the other core electrons are frozen, so there are no multiplets, spin–orbit splittings, satellites or widths. The structures were relaxed beforehand in our DFT code's r²SCAN. The runs have the one k-point (¼, ¼, 0), 0.2 eV of Gaussian smearing and no spin. The electron goes to the Fermi level, so the cell stays neutral. The hole's periodic images are removed by this study's own model of a Gaussian charge between grounded plates, with the oxide's calculated optical permittivity. The metal's electrons screen the hole, partly on its own atom, whose gain is counted in the bands within about 1 eV of the Fermi level. Holes are made only in the metal and within about 5.5 Å of it, since in so small a cell a further one and its images can pull the oxide's conduction band down to the Fermi level. The defect has the lowest form that a search found near its site, from starts that were built by rule or proposed by learned potentials. It's named as it was built, and its bonds show what it became. Only a few of the added and near atoms have a hole. Most near ones were picked for a bond to an added atom or for the largest change of their potential in our DFT code, so they aren't typical. The Fermi level sets its charge. Its own images are removed by that model too, with the static permittivity and a charge that is fitted to the far atoms' levels. Each binding energy is calculated as a difference from the same line in a gas. A shift uses no measured value. Against measurements, this study's HSE06 values (r²SCAN's at metals) were off on average by 0.32 eV (28.4%) in 55 shifts of atoms at interfaces or defects (with the right sign in 50 of the 51 of 0.3 eV or more), 0.33 eV (12.1%) in 16 shifts between layers (with the right sign in 16 of the 16 of 0.3 eV or more) and 0.42 eV (42% of a typical shift of 1 eV) in 38 lines counted from another element's or from a metal's Fermi level. Our marks are 25% with nine right signs in ten for each of the first two groups, and 0.5 eV for the third. By those, the first misses. Without GeO₂'s values, whose miss led us to change Ge's PAW file, the first group was 0.29 eV (26.6%) off, and the first misses. 49 more measured values have no calculated one. A measured peak's assignment to a bonding is itself often inferred, and some were measured on another shell, as Ga's and Ge's 3d. As a test of the frozen core, HSE06's shifts between gas molecules were set against all-electron ΔSCF in PySCF: Hf 4f was, on average over 3 shifts, 0.29 eV (21%) too large. Each value is one atom's, in one small model, and atoms of one bonding differ by a few tenths of an eV in a glass. The core is frozen but for the hole."], "members": [{"member": "H in place of O (built at O263), 1.9 Å into the amorphous HfO₂ from the electrode's outer plane at interface 1: Hf189, 2.6 Å from the defect's centre, with bonds to six O and one N", "note": "With the defect, H314 lies 2.6 Å from the site of O263, on which it was put; the added H314 has taken the site of O243, which has moved by 2.7 Å; O243 has moved onto the site of O263; 8 bonds beyond the defect's own atoms have formed or broken, so the changes include a rearrangement of the stack. In r²SCAN and LAK the hole on Hf189 in the clean stack takes much of an electron from the metal, so its line is a well-screened state's, up to about 1 eV under the poorly screened one.", "r²SCAN": 0.16, "LAK": 0.15, "PBEsol": 0.15}, {"member": "N in place of O (built at O263), 2.1 Å into the amorphous HfO₂ from the electrode's outer plane at interface 1: Hf189, bonded to the added N, with bonds to five O and one N", "note": "With the defect, 4 bonds beyond the defect's own atoms have formed or broken, so the changes include a rearrangement of the stack. In LAK the hole on Hf189 with the defect takes much of an electron from the metal, so its line is a well-screened state's, up to about 1 eV under the poorly screened one. In r²SCAN and LAK the hole on Hf189 in the clean stack takes much of an electron from the metal, so its line is a well-screened state's, up to about 1 eV under the poorly screened one.", "r²SCAN": -0.39, "LAK": -0.4, "PBEsol": -0.37}], "agreement": {"margin": 0.1, "all methods": {"on_each_member's_sign": {"agree": 2, "disagree": 0}, "on_each_pair's_order": {"agree": 1, "disagree": 0}}, "LAK against r²SCAN": {"on_each_member's_sign": {"agree": 2, "disagree": 0}, "on_each_pair's_order": {"agree": 1, "disagree": 0}, "mean_difference": -0.01, "mean_absolute_difference_as_percent_of_the_mean_size": 3.6, "mean_absolute_difference_in_changes_between_members_as_percent_of_their_mean_size": 0.0}, "PBEsol against r²SCAN": {"on_each_member's_sign": {"agree": 2, "disagree": 0}, "on_each_pair's_order": {"agree": 1, "disagree": 0}, "mean_difference": 0.005, "mean_absolute_difference_as_percent_of_the_mean_size": 5.5, "mean_absolute_difference_in_changes_between_members_as_percent_of_their_mean_size": 5.5}}}, {"quantity": "the change that the defect makes in an atom's N 1s binding energy, in eV", "methods_and_checks": ["XPS binding energies by ΔSCF in VASP 6.6.1, with plane waves to 420 eV and PAW potentials, in the meta-GGA r²SCAN, the meta-GGA LAK and the GGA PBEsol, each self-consistent. A binding energy is the total energy with one core electron taken from one atom, less the ground state's, with the atoms held. The valence electrons relax about the hole. The hole is spherical and has no spin, and the other core electrons are frozen, so there are no multiplets, spin–orbit splittings, satellites or widths. The structures were relaxed beforehand in our DFT code's r²SCAN. The runs have the one k-point (¼, ¼, 0), 0.2 eV of Gaussian smearing and no spin. The electron goes to the Fermi level, so the cell stays neutral. The hole's periodic images are removed by this study's own model of a Gaussian charge between grounded plates, with the oxide's calculated optical permittivity. The metal's electrons screen the hole, partly on its own atom, whose gain is counted in the bands within about 1 eV of the Fermi level. Holes are made only in the metal and within about 5.5 Å of it, since in so small a cell a further one and its images can pull the oxide's conduction band down to the Fermi level. The defect has the lowest form that a search found near its site, from starts that were built by rule or proposed by learned potentials. It's named as it was built, and its bonds show what it became. Only a few of the added and near atoms have a hole. Most near ones were picked for a bond to an added atom or for the largest change of their potential in our DFT code, so they aren't typical. The Fermi level sets its charge. Its own images are removed by that model too, with the static permittivity and a charge that is fitted to the far atoms' levels. Each binding energy is calculated as a difference from the same line in a gas, and put on an absolute scale by the measured N 1s at 405.56 eV in NH₃ (as given in Huang, J. Chem. Theory Comput., 20, 7990, 2024). A shift uses no measured value. Against measurements, this study's HSE06 values (r²SCAN's at metals) were off on average by 0.32 eV (28.4%) in 55 shifts of atoms at interfaces or defects (with the right sign in 50 of the 51 of 0.3 eV or more), 0.33 eV (12.1%) in 16 shifts between layers (with the right sign in 16 of the 16 of 0.3 eV or more) and 0.42 eV (42% of a typical shift of 1 eV) in 38 lines counted from another element's or from a metal's Fermi level. Our marks are 25% with nine right signs in ten for each of the first two groups, and 0.5 eV for the third. By those, the first misses. Without GeO₂'s values, whose miss led us to change Ge's PAW file, the first group was 0.29 eV (26.6%) off, and the first misses. 49 more measured values have no calculated one. A measured peak's assignment to a bonding is itself often inferred, and some were measured on another shell, as Ga's and Ge's 3d. As a test of the frozen core, HSE06's shifts between gas molecules were set against all-electron ΔSCF in PySCF: N 1s was, on average over 5 shifts, 0.07 eV (2%) off. Each value is one atom's, in one small model, and atoms of one bonding differ by a few tenths of an eV in a glass. The core is frozen but for the hole."], "members": [{"member": "H in place of O (built at O263), 1.9 Å into the amorphous HfO₂ from the electrode's outer plane at interface 1: N122, 3.0 Å from the defect's centre, with bonds to five Ta and one Hf", "note": "With the defect, H314 lies 2.6 Å from the site of O263, on which it was put; the added H314 has taken the site of O243, which has moved by 2.7 Å; O243 has moved onto the site of O263; 8 bonds beyond the defect's own atoms have formed or broken, so the changes include a rearrangement of the stack.", "r²SCAN": 0.6, "LAK": 0.61, "PBEsol": 0.59}, {"member": "N in place of O (built at O263), 2.1 Å into the amorphous HfO₂ from the electrode's outer plane at interface 1: N106, 3.2 Å from the defect's centre, with bonds to five Ta", "note": "With the defect, 4 bonds beyond the defect's own atoms have formed or broken, so the changes include a rearrangement of the stack.", "r²SCAN": 0.46, "LAK": 0.47, "PBEsol": 0.42}], "agreement": {"margin": 0.1, "all methods": {"on_each_member's_sign": {"agree": 2, "disagree": 0}, "on_each_pair's_order": {"agree": 1, "disagree": 0}}, "LAK against r²SCAN": {"on_each_member's_sign": {"agree": 2, "disagree": 0}, "on_each_pair's_order": {"agree": 1, "disagree": 0}, "mean_difference": 0.01, "mean_absolute_difference_as_percent_of_the_mean_size": 1.9, "mean_absolute_difference_in_changes_between_members_as_percent_of_their_mean_size": 0.0}, "PBEsol against r²SCAN": {"on_each_member's_sign": {"agree": 2, "disagree": 0}, "on_each_pair's_order": {"agree": 1, "disagree": 0}, "mean_difference": -0.025, "mean_absolute_difference_as_percent_of_the_mean_size": 4.7, "mean_absolute_difference_in_changes_between_members_as_percent_of_their_mean_size": 21.4}}}, {"quantity": "the change that the defect makes in an atom's Ta 4f binding energy, in eV", "methods_and_checks": ["XPS binding energies by ΔSCF in VASP 6.6.1, with plane waves to 420 eV and PAW potentials, in the meta-GGA r²SCAN, the meta-GGA LAK and the GGA PBEsol, each self-consistent. A binding energy is the total energy with one core electron taken from one atom, less the ground state's, with the atoms held. The valence electrons relax about the hole. The hole is spherical and has no spin, and the other core electrons are frozen, so there are no multiplets, spin–orbit splittings, satellites or widths. The structures were relaxed beforehand in our DFT code's r²SCAN. The runs have the one k-point (¼, ¼, 0), 0.2 eV of Gaussian smearing and no spin. The electron goes to the Fermi level, so the cell stays neutral. The hole's periodic images are removed by this study's own model of a Gaussian charge between grounded plates, with the oxide's calculated optical permittivity. The metal's electrons screen the hole, partly on its own atom, whose gain is counted in the bands within about 1 eV of the Fermi level. Holes are made only in the metal and within about 5.5 Å of it, since in so small a cell a further one and its images can pull the oxide's conduction band down to the Fermi level. The defect has the lowest form that a search found near its site, from starts that were built by rule or proposed by learned potentials. It's named as it was built, and its bonds show what it became. Only a few of the added and near atoms have a hole. Most near ones were picked for a bond to an added atom or for the largest change of their potential in our DFT code, so they aren't typical. The Fermi level sets its charge. Its own images are removed by that model too, with the static permittivity and a charge that is fitted to the far atoms' levels. Each binding energy is calculated as a difference from the same line in a gas. A shift uses no measured value. Against measurements, this study's HSE06 values (r²SCAN's at metals) were off on average by 0.32 eV (28.4%) in 55 shifts of atoms at interfaces or defects (with the right sign in 50 of the 51 of 0.3 eV or more), 0.33 eV (12.1%) in 16 shifts between layers (with the right sign in 16 of the 16 of 0.3 eV or more) and 0.42 eV (42% of a typical shift of 1 eV) in 38 lines counted from another element's or from a metal's Fermi level. Our marks are 25% with nine right signs in ten for each of the first two groups, and 0.5 eV for the third. By those, the first misses. Without GeO₂'s values, whose miss led us to change Ge's PAW file, the first group was 0.29 eV (26.6%) off, and the first misses. 49 more measured values have no calculated one. A measured peak's assignment to a bonding is itself often inferred, and some were measured on another shell, as Ga's and Ge's 3d. As a test of the frozen core, HSE06's shifts between gas molecules were set against all-electron ΔSCF in PySCF: Ta 4f was, in one shift, 0.02 eV (1%) too small. Each value is one atom's, in one small model, and atoms of one bonding differ by a few tenths of an eV in a glass. The core is frozen but for the hole."], "members": [{"member": "H in place of O (built at O263), 1.9 Å into the amorphous HfO₂ from the electrode's outer plane at interface 1: Ta116, bonded to the added H, with bonds to five N, one H and one O", "note": "With the defect, H314 lies 2.6 Å from the site of O263, on which it was put; the added H314 has taken the site of O243, which has moved by 2.7 Å; O243 has moved onto the site of O263; 8 bonds beyond the defect's own atoms have formed or broken, so the changes include a rearrangement of the stack.", "r²SCAN": -0.52, "LAK": -0.53, "PBEsol": -0.48}, {"member": "H in place of O (built at O263), 1.9 Å into the amorphous HfO₂ from the electrode's outer plane at interface 1: Ta126, 2.9 Å from the defect's centre, with bonds to five N, one O and one Ta", "note": "With the defect, H314 lies 2.6 Å from the site of O263, on which it was put; the added H314 has taken the site of O243, which has moved by 2.7 Å; O243 has moved onto the site of O263; 8 bonds beyond the defect's own atoms have formed or broken, so the changes include a rearrangement of the stack.", "r²SCAN": -0.26, "LAK": -0.26, "PBEsol": -0.21}, {"member": "N in place of O (built at O263), 2.1 Å into the amorphous HfO₂ from the electrode's outer plane at interface 1: Ta126, bonded to the added N, with bonds to six N", "note": "With the defect, 4 bonds beyond the defect's own atoms have formed or broken, so the changes include a rearrangement of the stack.", "r²SCAN": 0.25, "LAK": 0.28, "PBEsol": 0.17}], "agreement": {"margin": 0.1, "all methods": {"on_each_member's_sign": {"agree": 3, "disagree": 0}, "on_each_pair's_order": {"agree": 3, "disagree": 0}}, "LAK against r²SCAN": {"on_each_member's_sign": {"agree": 3, "disagree": 0}, "on_each_pair's_order": {"agree": 3, "disagree": 0}, "mean_difference": 0.00667, "mean_absolute_difference_as_percent_of_the_mean_size": 3.9, "mean_absolute_difference_in_changes_between_members_as_percent_of_their_mean_size": 5.2}, "PBEsol against r²SCAN": {"on_each_member's_sign": {"agree": 3, "disagree": 0}, "on_each_pair's_order": {"agree": 3, "disagree": 0}, "mean_difference": 0.00333, "mean_absolute_difference_as_percent_of_the_mean_size": 16.5, "mean_absolute_difference_in_changes_between_members_as_percent_of_their_mean_size": 16.9}}}]}